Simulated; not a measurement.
{"formula": "ZnTaO3", "space_group": "P-1", "property": "surface energy and band edges", "of": {"face": "(0 1 0)", "termination": "Ta, with half a plane of O at 0.11 Å and Zn at 1.24 Å beneath it as cut"}, "method": {"name": "r²SCAN on a slab, with HSE06 for the band edges that are marked so", "program": "dft", "known_error": "In our tests on ten faces, ionisation energies were on average 0.4 eV off in HSE06 and 0.8 in r²SCAN, and up to 1.1 and 1.7 too low (MgO), and seven faces' affinities 0.3 and 0.4 eV off on average, and up to 0.9 and 1.2; the surface energy is untested."}, "notes": ["The cut isn't flat, but goes round some atoms.", "The cut breaks 11.4 Ta–O (1.86 to 2.21 Å) and 5.7 Zn–O (2.01 Å) bonds per nm², for the two new faces together.", "The slab is bare and stoichiometric. A learned potential (PET-OMat) chose its cut and starting positions, from which r²SCAN relaxed it, with its middle held. A reconstruction may have been missed.", "The values leave out spin–orbit coupling.", "The remaining notes are on the crystal's structure and ground state.", "The gap of an oxide of Zn, Cd, In or tetravalent Sn in r²SCAN is often half the real one."], "caution": "Some of these results are doubtful; see the notes after them.", "values": {"surface_energy_J_per_m2": 0.85, "ionisation_energy_eV": 6.7, "electron_affinity_eV": 4.6, "ionisation_energy_hse06_eV": 7.04, "electron_affinity_hse06_eV": 4.36, "gap_at_face_eV": 2.1, "tensile_surface_stress_averaged_over_directions_N_per_m": 2.8, "outer_atoms_move_out_from_slab_middle_A": {"Ta": -0.75}}, "structure": {"cell": {"a": 3.841, "b": 3.895, "c": 9.362, "alpha": 89.49, "beta": 78.11, "gamma": 87.16}, "sites": [["Zn", "2i", 0.223, 0.2854, 0.0046], ["Ta", "2i", 0.3246, 0.9655, 0.3519], ["O", "2i", 0.2027, 0.0055, 0.5926], ["O", "2i", 0.3285, 0.4876, 0.3537], ["O", "2i", 0.4244, 0.9919, 0.1449]], "relaxed_in": "r²SCAN", "starting_structure": "a calculated one from the Alexandria database", "slab": {"atoms": 50, "thickness_A": 19.5, "surface_cell": {"a": 3.84, "b": 9.36, "gamma": 101.9}}}, "ground_state": {"method": "r²SCAN", "program": "dft", "energy_above_hull_meV_per_atom": 122, "magnetic_order": "none"}, "notes_on_the_results": {"notes": ["Relaxing forms new Zn–O bonds of 1.88 Å in place of severed ones.", "It moves Zn atoms by up to 2.5 Å, so the values are of a face that has rearranged, and may no longer end as it was cut.", "The surface energy isn't converged with thickness: a thinner slab gives 0.72 J/m²."]}, "run_times": {"this_property": ["The learned potential PET-OMat, first guess at the structure, which DFT may not use (10 atoms): 11 s on 4 vCPUs (AMD EPYC).", "The learned potential PET-OMat, screening and relaxations of candidate slabs, 3 runs (at most 128 atoms): from 79 s (1 face) to 7.9 min (13 faces) on 16 vCPUs (AMD EPYC), summing to 11 min.", "r²SCAN relaxation in a fixed cell (40 atoms, 10 k-points, cell with vacuum, 7 steps): 79 s on 4 vCPUs (Intel Xeon Platinum 8488C).", "r²SCAN single point, 2 runs: 14 s (10 atoms, 96 k-points) and 39 s (40 atoms, 12 k-points, cell with vacuum) on 4 vCPUs (Intel Xeon).", "r²SCAN relaxation in a fixed cell, 5 runs (cell with vacuum): from 9 s (20 atoms, 25 k-points, 4 steps) to 39 s (60 atoms, 10 k-points, 9 steps) on 16 vCPUs (AMD EPYC), summing to 2.2 min.", "r²SCAN single point, 6 runs (cell with vacuum): from 8 s (20 atoms, 36 k-points) to 28 s (60 atoms, 12 k-points) on 16 vCPUs (AMD EPYC), summing to 1.7 min.", "r²SCAN single point, 4 runs: from 9 s (10 atoms, 108 k-points) to 22 s (30 atoms, 8 k-points, cell with vacuum) on 4 vCPUs (AMD EPYC), summing to 55 s.", "r²SCAN single point with band energies, 3 runs (cell with vacuum): from 28 s (30 atoms, 36 k-points, bands at 56 k-points) to 59 s (60 atoms, 12 k-points, bands at 26 k-points) on 16 vCPUs (AMD EPYC), summing to 2.1 min.", "r²SCAN single point with band energies, 2 runs (10 atoms, bands at 1 k-point): 6 s (60 k-points) and 10 s (72 k-points) on 4 vCPUs (AMD EPYC).", "HSE06 single point with band energies (10 atoms, 72 k-points, bands at 5 k-points): 9 s on 16 vCPUs (AMD EPYC).", "HSE06 single point, 3 runs (cell with vacuum): from 32 s (20 atoms, 16 k-points) to 79 s (40 atoms, 8 k-points) on 16 vCPUs (AMD EPYC), summing to 2.7 min.", "Together these used 5.5 vCPU-hours.", "These runs were for 3 cuts of its faces together."]}}